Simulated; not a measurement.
{"film": "amorphous In–Ga oxide (In:Ga = 1:2)", "defect": "an oxygen vacancy", "series": "Oxygen vacancies in amorphous In–Ga oxide (In:Ga = 1:2), from site to site", "method": "Plane-wave PAW DFT in our DFT code, at the one k-point (¼, ¼, ¼) and at the film's own fixed lattice. r²SCAN found the structures, with the middle of a smooth cutoff at 330 eV in the searches and then at 540 eV. HSE06, DD-PBE0 and HISS are single points at those structures, at 510 eV. DD-PBE0 has 1/ε∞ = 0.284 of exact exchange, by the film's calculated ε∞, and HISS is a double range-separated hybrid. An even number of electrons was relaxed without spin, and then tested for a lower magnetic state in r²SCAN, but in the hybrids only at saddles with a narrow gap. \"HSE06, relaxed\" is no single point, but has each structure converged again in HSE06. At each charge DFT relaxed starting structures about the site, and for a full shell that stayed there a learned potential proposed more. The lowest form at the site was taken, which needn't be the lowest in the cell. Where hops were searched, it then settled, step by step, into any lower minimum that it reaches with its electrons kept, either over less than 0.2 eV or, if that minimum is no hop away, by a way no higher than its lowest hop. Values are for the settled form unless they say otherwise. A vacancy lies at that O site of the perfect film which is left over when all O are matched to those by the least movement, so it can move while trapped electrons stay on some of the same metals. An ionised one often settles at another site, and its main level then includes that move. Annealing, which wasn't done, would let an ionised one find lower sites and the glass close up further about it, and so raise its levels. A formation energy has the Fermi level at the conduction edge, counts O from ½O₂ and H from ½H₂ at rest, and has Kumagai and Oba's correction for a charge's images. A level (q/q′) is the Fermi level at which those charges tie. Levels are counted from the same method's conduction edge in the perfect cell, with its atoms at rest, so a negative one is in the gap and a positive one in the band. That edge is at Γ, from a 2×2×2 mesh. Electrons that spread over more than a quarter of the atoms are the band's, and give no value. Atoms' shares and charges, lengths and harmonic wavenumbers are r²SCAN's. A free energy adds the ideal gas and three modes for each atom that comes or goes, and no other change in the film's vibrations or edges. To see whether the glass itself had relaxed, each full shell's form was undone, with any missing O put back in the best of up to 25 holes. A form one hop away wasn't, and may include such a gain. It's the end of one of the lowest few hops, and others may end lower. In, Ga and Zn count as bonded to O within 2.65, 2.35 and 2.5 Å, and to H within 2.45, 2.2 and 2.25. A bond to O is broken or made if it passes that by 0.15 Å on both sides. Coordinates are in Å from the O, the vacant site, the H or the middle of two H.", "film's_making": "The film is modelled by 8 cubic, periodic and stoichiometric cells of 180 atoms, with no surface and no hydrogen of their own. A learned potential cooled each from a melt, at 10 K/ps from 1,900 to 700 K, at no pressure. r²SCAN relaxed the cells to zero pressure, though a cube keeps a shear stress of about 1 GPa, and aged them: it put a vacancy (neutral, and +2) or a proton at each O, or a hydride beside each metal atom, relaxed, undid that and relaxed again, and kept any form that was over 0.04 eV lower with no O–O or metal–metal bond. A wider search can still find lower ones. A sputtered or ALD film isn't made so, and its structure may differ.", "known_errors": "At 34 sites r²SCAN's search was repeated with twice the effort and another seed. Of their 60 forms, 49 kept their energy within 0.05 eV. Seven came out lower, by up to 0.4 eV (about 30% of r²SCAN's gap), and four higher, by up to 0.75. Forms in five compositions were relaxed again in cells eight times as large, in r²SCAN at the lower cutoff and with no new search. Some bare vacancies then gave their electrons to the band, and fell by 0.4 to 1.5 eV (30% of r²SCAN's gap or more), so the small cell can hold forms that a film wouldn't. They were all three neutral ones whose filled level lay within 0.3 eV of the conduction edge, three of 13 from there to 0.7, and seven of nine at +1 within 0.6, but none of 13 deeper forms. With electrons kept at the defect, 39 levels moved by 0.05 eV (root mean square; 4% of that gap), and 81 formation energies by 0.06, but 20 others, in which more than five atoms move over 0.5 Å, by 0.18 (15%). At the same structures, 16 r²SCAN levels differed in VASP by 0.04 eV, and 40 formation energies by 0.07 (root mean squares; 3 and 5% of the gap). From each method's conduction edge, 29 levels lay on average 0.57 eV higher in r²SCAN than in the RPA with G₀W₀'s edge, and 0.40 higher in HSE06 (19 and 14% of G₀W₀'s gap). DD-PBE0's and HISS's differed from the RPA's by 2 and 5% of it (root mean squares), though their gaps are 17% wider. Where the ionised vacancy barely stays at its site, how far it settles depends on the search. ", "lab_check": "We found no measured thermodynamic level or formation energy of this defect in an amorphous film, so those and their trends with composition are unchecked. In crystalline ZnO, each method makes the vacancy deep, with no stable +1 charge, as is observed. Its filled level's depth there was 32% (1.0 eV) less than its absorption peak's energy in HSE06, which misses our bar of 0.8 eV, and 9 to 11% less in DD-PBE0 and HISS. With no bar set, 53 neutral vacancies' filled levels in amorphous InGaZnO₄ were compared with the mean optical depths of states in two sorts of transistor, which were put down to vacancies only by comparison with DFT. On average HSE06's were 17 and 31% too shallow, DD-PBE0's 36 and 13% too deep, and HISS's within 15%. HSE06's gap of amorphous InGaZnO₄ is 21% under measured ones, and DD-PBE0's and HISS's are 8 to 9% over.", "cell": {"atoms": "In24 Ga48 O108", "side_Å": 13.11, "film's_density_g/cm³": 5.82}, "site": "cell 7, site 124 (In2Ga2), an O that was chosen at random, apart from its cell's others", "that_O_in_the_perfect_film": {"its_metals_(and_how_many_O_each_has)": "Ga at 1.94 Å (5 O), Ga at 2.03 Å (6 O), In at 2.16 Å (5 O), In at 2.36 Å (6 O)", "Bader_charge_e": -1.32, "electron's_potential_energy_over_the_mean_at_O_eV": -0.01, "atoms_within_3.5_Å_xyz": "O 0.00 0.00 0.00; Ga 1.26 1.03 -1.06; Ga 0.22 -1.77 -0.97; In 0.73 -0.74 1.89; In -2.28 0.25 -0.57; O -1.23 -1.09 -2.02; O 1.45 -2.17 0.53; O 1.72 -0.76 -1.94; O 0.75 2.70 -0.31; O -1.98 1.77 0.99; O 2.90 0.85 -0.11; Ga -0.71 3.09 0.72; O -1.22 -3.03 0.00; O -1.92 1.78 -1.97; O -1.06 -0.79 3.06; O 0.91 1.59 -2.82; O 1.01 0.86 3.17; In -0.79 0.48 -3.34"}, "cell's_gap_eV": {"r²SCAN": 1.77, "HSE06": 2.87, "DD-PBE0": 3.91, "HISS": 3.87, "HSE06, relaxed": 2.91}, "calculated_static_permittivity_in_the_correction": 12.8, "charges": [{"charge": "+2", "starting_structures": "24, of which 24 went to another place or bonding", "has_settled_at_another_O_site": {"its_metals_(and_how_many_O_each_has)": "Ga at 1.80 Å (4 O), In at 2.13 Å (5 O), In at 2.20 Å (6 O)", "Bader_charge_e": -1.28, "electron's_potential_energy_over_the_mean_at_O_eV": 0.9}, "from_the_chosen_site_Å": 4.29, "film's_change": {"furthest_move": "O by 2.22 Å", "move_over_0.5_Å": "13 O, 4 In and 5 Ga", "bonds_broken": "5 In–O and 6 Ga–O", "bonds_made": "6 In–O and 5 Ga–O"}, "atoms_within_3.5_Å_xyz": "O 1.52 -0.34 -0.27; In 0.17 -1.98 -0.83; In 1.67 1.07 1.43; O 0.41 -0.14 2.47; Ga -2.57 0.19 0.02; O -2.10 -1.62 -0.17; O -2.07 0.96 1.58; O -2.16 1.11 -1.54; O -0.41 -1.09 -2.63; O -0.02 -2.68 1.19; O 1.79 2.48 -0.10; In 2.71 0.96 -1.40; Ga 1.01 -1.86 2.44; Ga -1.85 -2.58 1.43", "formation_energy_eV": {"r²SCAN": 1.94, "HSE06": 1.95, "DD-PBE0": 2.75, "HISS": 2.46, "HSE06, relaxed": 2.02}, "of_which_the_images'_correction_in_r²SCAN_eV": 0.32}, {"charge": "+1", "starting_structures": "4, of which 4 gave electrons to the conduction band", "no_form": "r²SCAN found none here, and the hybrids weren't tried."}, {"charge": "0", "starting_structures": "34, of which 10 went to another place or bonding and 7 gave electrons to the conduction band", "trapped_electrons": {"of_the_highest_filled_level": "In with 2 O has 40% (and gains 1.02 e)"}, "film's_change": {"furthest_move": "O by 1.37 Å", "move_over_0.5_Å": "2 O and 1 In", "bonds_broken": "3 In–O", "bonds_made": "1 In–O"}, "atoms_within_3.5_Å_xyz": "O -0.54 -0.19 -1.26; In 0.36 -0.35 1.72; Ga 1.31 1.01 -1.25; Ga 0.30 -1.85 -0.96; In -2.49 0.39 -0.54; O 0.69 2.59 -0.34; O -1.94 1.76 1.02; O 1.83 -0.74 -2.02; O 2.90 0.86 -0.24; O 1.70 -2.59 0.00; O -1.26 -2.86 -0.18; Ga -0.70 3.13 0.73; O -2.07 1.86 -1.96; In -0.85 0.65 -3.28; O -1.17 -0.69 3.22", "trapped_electrons'_Kohn–Sham_level_eV": {"r²SCAN": -1.02, "HSE06": -1.61, "DD-PBE0": -2.51, "HISS": -2.1, "HSE06, relaxed": -1.7}, "formation_energy_eV": {"r²SCAN": 3.25, "HSE06": 2.9, "DD-PBE0": 2.94, "HISS": 3.18, "HSE06, relaxed": 2.9}, "a_lower_form_one_hop_away": {"hop": "the vacancy moves", "barrier_in_r²SCAN_eV": 0.79, "formation_energy_eV": {"r²SCAN": 3.18, "HSE06": 2.99, "DD-PBE0": 3.06, "HISS": 3.38, "HSE06, relaxed": 2.98}}}], "level_(+2/0)_from_the_conduction_edge_eV": {"r²SCAN": 0.65, "HSE06": 0.48, "DD-PBE0": 0.09, "HISS": 0.36, "HSE06, relaxed": 0.44}, "that_level_with_the_lower_forms_one_hop_away_eV": {"r²SCAN": 0.62, "HSE06": 0.52, "DD-PBE0": 0.15, "HISS": 0.46, "HSE06, relaxed": 0.48}, "stable_charge_at_the_conduction_edge,_before_any_hop": {"r²SCAN": "+2", "HSE06": "+2", "DD-PBE0": "+2", "HISS": "+2", "HSE06, relaxed": "+2"}, "those_methods_agree_on_it": true, "notes": ["At charge +2, it settled further once its search was pooled with another in this cell.", "At charge +2, the film doesn't go back once the defect is undone, but in r²SCAN stays 0.29 eV over where it began."], "note_on_the_runs": "A run of rough relaxations has up to four, with the time of all and the steps of the longest.", "run_times": ["rough r²SCAN relaxations of a search, in our DFT code, 29 runs (179 to 180 atoms): 108 to 2,567 s each on 4 vCPUs (AMD EPYC, AMD EPYC 9755, Intel Xeon).", "relaxations with a learned potential, and not DFT (179 atoms): 6 s on one shared H100.", "r²SCAN relaxation and single point, in our DFT code, 3 runs (179 to 180 atoms): 201 to 405 s each on 8 vCPUs (AMD EPYC, AMD EPYC 9755, Intel Xeon).", "single points in HSE06, DD-PBE0, HISS, with the search for lower states, in our DFT code, 2 runs (179 atoms): 40 to 54 s each on one H100.", "HSE06 relaxation and single point, in our DFT code, 2 runs (179 atoms): 22 s each on one H100.", "the molecule O₂ in each method, in our DFT code (2 atoms): 44 s on one H200.", "r²SCAN force constants by finite differences, in our DFT code (180 atoms): 242 s on 8 vCPUs (AMD EPYC).", "rough r²SCAN relaxations of a search, in our DFT code (180 atoms): 8 s on one H200.", "r²SCAN relaxation and single point, in our DFT code (180 atoms): 14 s on one H200.", "single points in HSE06, DD-PBE0, HISS, with the search for lower states, in our DFT code (180 atoms): 48 s on one H200.", "HSE06 relaxation and single point, in our DFT code (180 atoms): 20 s on one H200.", "single points in r²SCAN, HSE06, DD-PBE0, HISS, with the search for lower states, in our DFT code (180 atoms): 136 s on one H200.", "single points in HSE06, with the search for lower states, in our DFT code (180 atoms): 41 s on one H200."]}